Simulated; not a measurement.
{"series": "Capture at the levels of F_O in monoclinic HfO₂", "what_changes": "the charge", "about": "These values are gathered from the members' own records, and the series may have further members that aren't given here. A pair of members is compared in the methods that have both. The methods disagree on it if two put it in opposite orders, each by more than any stated margin, and it's otherwise too close to tell if one is within that margin. Signs are counted likewise. A percentage is null where the mean size is within the margin. Agreement between methods doesn't show that they're right.", "quantities": [{"quantity": "the level above the valence band, in eV", "methods_and_checks": ["DFT, in supercells of 120 to 224 sites, with the screened hybrid HSE06, r²SCAN with 1/ε∞ of exact exchange (DD-r²SCAN), the middle-range hybrid HISS and plain r²SCAN. Each has its own band edges and its own curves, along the line between the two charges' minima. A small v is a vacancy. HSE06's levels passed their lab check, missing 55 measured ones, mostly in Si, Ge and GaN, by 0.13 eV on average (10% of the gap), while HISS's and r²SCAN's failed it. HSE06's differences within a host missed by 0.14 eV, nearly their own mean size, its only three in oxides were about 0.4 eV too shallow, and no gate oxide or silicon nitride was checked."], "members": [{"member": "(+1/0)", "note": "It lies on site 2 of O's 2 kinds (3 Hf at a mean 2.08 Å in the crystal).", "HSE06": 5.54, "DD-r²SCAN": 6.05, "HISS": 6.3}, {"member": "(0/-1)", "note": "It lies on site 2 of O's 2 kinds (3 Hf at a mean 2.08 Å in the crystal). Its own record has further notes.", "HSE06": 5.66, "DD-r²SCAN": 6.21, "HISS": 6.44}], "agreement": {"margin": 0.03, "all methods": {"on_each_member's_sign": {"agree": 2, "disagree": 0}, "on_each_pair's_order": {"disagree": 0}}, "DD-r²SCAN against HSE06": {"on_each_member's_sign": {"agree": 2, "disagree": 0}, "on_each_pair's_order": {"disagree": 0}, "mean_difference": 0.53, "mean_absolute_difference_as_percent_of_the_mean_size": 9.5, "mean_absolute_difference_in_changes_between_members_as_percent_of_their_mean_size": 33.3}, "HISS against HSE06": {"on_each_member's_sign": {"agree": 2, "disagree": 0}, "on_each_pair's_order": {"disagree": 0}, "mean_difference": 0.77, "mean_absolute_difference_as_percent_of_the_mean_size": 13.8, "mean_absolute_difference_in_changes_between_members_as_percent_of_their_mean_size": 16.7}}}, {"quantity": "the mean of the two charges' relaxation energies, in eV", "methods_and_checks": ["DFT, in supercells of 120 to 224 sites, with the screened hybrid HSE06, r²SCAN with 1/ε∞ of exact exchange (DD-r²SCAN), the middle-range hybrid HISS and plain r²SCAN. Each has its own band edges and its own curves, along the line between the two charges' minima. A small v is a vacancy. These missed their lab check: 20 in HSE06, mostly in GaN, were too large by 0.17 eV on average (53% of their mean), as an offset and not a factor, though changes within a host were good to 28%."], "members": [{"member": "(+1/0)", "note": "It lies on site 2 of O's 2 kinds (3 Hf at a mean 2.08 Å in the crystal). HSE06's, DD-r²SCAN's and HISS's rest on an extended curve.", "HSE06": 0.86, "DD-r²SCAN": 0.99, "HISS": 1.02}, {"member": "(0/-1)", "note": "It lies on site 2 of O's 2 kinds (3 Hf at a mean 2.08 Å in the crystal). Its own record has further notes. HSE06's rests on an extended curve.", "HSE06": 0.68, "DD-r²SCAN": 0.74, "HISS": 0.78}], "agreement": {"margin": 0.03, "all methods": {"on_each_member's_sign": {"agree": 2, "disagree": 0}, "on_each_pair's_order": {"disagree": 0}}, "DD-r²SCAN against HSE06": {"on_each_member's_sign": {"agree": 2, "disagree": 0}, "on_each_pair's_order": {"disagree": 0}, "mean_difference": 0.095, "mean_absolute_difference_as_percent_of_the_mean_size": 12.3, "mean_absolute_difference_in_changes_between_members_as_percent_of_their_mean_size": 38.9}, "HISS against HSE06": {"on_each_member's_sign": {"agree": 2, "disagree": 0}, "on_each_pair's_order": {"disagree": 0}, "mean_absolute_difference_as_percent_of_the_mean_size": 16.9, "mean_absolute_difference_in_changes_between_members_as_percent_of_their_mean_size": 33.3}}}, {"quantity": "the classical barrier to capturing an electron, in eV, where the level is in the gap and the curves give one under 2.5", "methods_and_checks": ["DFT, in supercells of 120 to 224 sites, with the screened hybrid HSE06, r²SCAN with 1/ε∞ of exact exchange (DD-r²SCAN), the middle-range hybrid HISS and plain r²SCAN. Each has its own band edges and its own curves, along the line between the two charges' minima. A small v is a vacancy. These missed their lab check: half of 16 in HSE06 were 0.12 to 2.3 eV where the measured activation energy is under 0.09, so a high one doesn't show that the real capture is slow."], "members": [{"member": "(+1/0)", "note": "It lies on site 2 of O's 2 kinds (3 Hf at a mean 2.08 Å in the crystal). HSE06's, DD-r²SCAN's and HISS's rest on an extended curve.", "DD-r²SCAN": 0.04}, {"member": "(0/-1)", "note": "It lies on site 2 of O's 2 kinds (3 Hf at a mean 2.08 Å in the crystal). Its own record has further notes.", "DD-r²SCAN": 0.04}]}]}